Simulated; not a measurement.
{"formula": "V13Rh3", "space_group": "Amm2", "property": "relaxed structure and formation energy", "method": {"name": "r²SCAN", "program": "dft", "known_error": "On alloys and other crystals with few anions or none in our tests, it missed measured formation enthalpies by 0.05 eV per atom and volumes by 1.5% on average. Its competing phases and elements may have used any of our builds. Put on one zero, their energies agreed within 0.13 meV per atom in nine of ten, but about one magnetic run in fifty ended in another state."}, "notes": ["A learned potential took the relaxation's first steps, and DFT finished it. No distortion of lower symmetry was looked for, except any that an order of spins or orbitals brings, so the crystal may be unstable against one.", "The hull is built from a list of measured and predicted phases of these elements, in the same method. Most of those were relaxed by a learned potential and then loosely by DFT, which in a few left the potential's cell as it was.", "In our tests the cohesive energies of 22 transition metals missed by 0.4 eV per atom on average, and a compound carries its elements' errors in proportion.", "The states at the Fermi level are averaged over about 0.1 eV.", "A label such as V1 counts that element's sites, in the structure's order.", "The formation energy is relative to bcc V and fcc Rh.", "Our list of phases has no other structure of this formula, so none was compared."], "values": {"formation_energy_eV_per_atom": -0.264, "energy_above_hull_meV_per_atom": 26, "cohesive_energy_eV_per_atom": 5.08, "band_gap_eV": 0.0, "states_at_fermi_level_per_eV_per_atom": 0.67, "unenhanced_sommerfeld_coefficient_mJ_per_K2_per_mol_of_atoms": 1.57, "density_g_per_cm3": 7.63, "volume_Å3_per_atom": 13.2, "magnetic_order": "none", "dimensions_of_bonding": 3, "is_polar": true, "nearest_neighbours_Å": {"V–Rh": 2.51, "V–V": 2.51}, "neighbours": {"V1, V3 and V5": "12 V (6 at 2.51 to 2.58 and 6 at 2.92 to 3.04 Å) and 2 Rh at 2.54 to 2.61 Å", "V2 and V6": "10 V (6 at 2.56 to 2.60 and 4 at 2.93 to 3.03 Å) and 4 Rh (2 at 2.59 to 2.60 and 2 at 2.91 to 3.05 Å)", "V4": "13 V (7 at 2.51 to 2.60 and 6 at 2.94 to 3.01 Å) and 1 Rh at 2.51 Å", "V7": "11 V (7 at 2.56 to 2.60 and 4 at 2.95 to 3.01 Å) and 3 Rh (1 at 2.59, 1 at 2.95 and 1 at 3.01 Å)", "Rh1": "12 V (6 at 2.51 to 2.59 and 6 at 2.91 to 3.05 Å) and 2 Rh at 2.73 Å", "Rh2": "11 V (7 at 2.54 to 2.61 and 4 at 2.95 to 3.01 Å) and 3 Rh (1 at 2.73, 1 at 2.91 and 1 at 3.04 Å)"}, "lowest_mixture_of_other_formulas": [{"formula": "V7Rh", "space_group": "I4/mmm", "share_of_atoms": 0.5, "formation_energy_eV_per_atom": -0.214, "structure_is_from": "Alexandria"}, {"formula": "V3Rh", "space_group": "Pm-3n", "share_of_atoms": 0.5, "formation_energy_eV_per_atom": -0.365, "structure_is_from": "the Materials Project"}], "energy_above_that_mixture_meV_per_atom": 26}, "structure": {"cell": {"a": 5.952, "b": 8.439, "c": 8.411}, "sites": [["V", "2a", 0, 0, 0], ["V", "2a", 0, 0, 0.495], ["V", "2b", 0.5, 0, 0.0014], ["V", "4c", 0.247, 0, 0.2422], ["V", "4d", 0, 0.2428, 0.2468], ["V", "4e", 0.5, 0.2486, 0.7449], ["V", "8f", 0.249, 0.2495, 0.9972], ["Rh", "2b", 0.5, 0, 0.4815], ["Rh", "4c", 0.2446, 0, 0.7518]], "relaxed_in": "r²SCAN", "before_relaxation": {"source": "a calculated one from the Alexandria database", "space_group": "Amm2", "cell": {"a": 5.992, "b": 8.498, "c": 8.461}, "sites": [["V", "2a", 0, 0, 0], ["V", "2a", 0, 0, 0.4929], ["V", "2b", 0.5, 0, 0.0017], ["V", "4c", 0.2466, 0, 0.2412], ["V", "4d", 0, 0.2427, 0.2458], ["V", "4e", 0.5, 0.2495, 0.7442], ["V", "8f", 0.2487, 0.2491, 0.9969], ["Rh", "2b", 0.5, 0, 0.4805], ["Rh", "4c", 0.2447, 0, 0.7515]]}}, "notes_on_the_results": {"notes": ["The relaxed crystal is itself among the listed phases, one from Alexandria.", "No lower state came from starting with parallel or opposed spins."]}, "run_times": {"relaxation_and_ground_state": ["The learned potential PET-OMat, first guess at the structure, which DFT may not use (16 atoms): 7 s on 4 vCPUs (Intel Xeon).", "r²SCAN single point, 20 runs: from 27 s (16 atoms, 144 k-points, light settings) to 4.5 min (16 atoms, 144 k-points, spin-polarised, light settings) on 4 vCPUs, summing to 30 min.", "r²SCAN relaxation (16 atoms, 200 k-points, 6 steps): 38 s on 4 vCPUs (AMD EPYC).", "r²SCAN single point with band energies (16 atoms, 200 k-points, bands at 188 k-points): 60 s on 4 vCPUs (AMD EPYC 9R45).", "Together these used 2.1 vCPU-hours."]}}